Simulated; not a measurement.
{"title": "HBr splitting its H–Br bond, from starts over InBr and As, on bare In₀.₅Ga₀.₅As(110) (after 1 HBr)", "sort": "a cation's further halogenation", "process": "chemical etching, by neutral molecules or atoms in a vacuum, with no ions, light or solvent", "equation": "*InBr + HBr(g) → *InBr–Br + H (on 1 As)", "notation": "A star marks an atom that is bound to the rest of the solid, a dot a dangling bond, and (g) one molecule or atom in the gas. A cation is written with every halogen that touches it, shared ones included, and without its other anions, so that isn't its valence.", "surface": "bare In₀.₅Ga₀.₅As(110). The surface had already been through *In + *As + HBr(g) → *In–Br + *As–H. Each earlier step gave the lowest such product that a search found, whatever its barrier.", "molecules": ["HBr, hydrogen bromide"], "series": [{"series": "A molecule parts over two of the surface's atoms (the etchant: HBr; the proton's relay: none; the earlier steps: 1 × HBr on one cation; the atoms to which its halves are drawn: a cation and As)", "what_changes": "the surface and its site", "here": "bare In₀.₅Ga₀.₅As(110); In and As"}, {"series": "A molecule parts over two of the surface's atoms (the etchant: HBr; the proton's relay: none; the surface: bare In₀.₅Ga₀.₅As(110); the atoms to which its halves are drawn: In and As; the earlier steps' gas: HBr)", "what_changes": "the number of earlier steps on that atom", "here": "1"}, {"series": "A molecule parts over two of the surface's atoms (the etchant: HX; the proton's relay: none; the surface: bare In₀.₅Ga₀.₅As(110); the earlier steps: 1 × HX on one In; the atoms to which its halves are drawn: In and As)", "what_changes": "the halogen X", "here": "Br"}], "method": {"slab": "The slab was cut from the bulk crystal, with 5 atomic layers and a bare, relaxed back. The lowest 2 are held. For this record DFT relaxed all but the 24 held atoms of the slab's 62 (Ga₁₅In₁₅As₃₀HBr), in a periodic cell of 10.16 by 14.35 Å at 90° (1.46 nm²) that is 25 Å high. The cell's sides and the held atoms' places were set beforehand, with our DFT code, another plane-wave PAW code.", "dft": "Plane-wave PAW DFT in VASP 6.6.1, with a cutoff of 500 eV, a 2×2 mesh of k-points shifted from Γ by 0.5 and 0.5 of a step, Gaussian smearing of 0.01 eV and a dipole correction. Each gas is one molecule in a box, at the same cutoff. The PAW datasets are VASP's As_GW, As_d, Br_GW, Ga_d, H_GW and In_d, whose projectors are applied in real space on slabs. Of an element's two, the one with the d shell as valence is for its atoms in the bonds that the search named, those that leave, those bound to N, O or F before the step, and a gas's. Structures were converged on r²SCAN+rVV10's own forces, to 0.045 eV/Å unless a doubt says otherwise, by our optimiser, in which a learned potential only chooses the next point. Each energy is then a single point from a fresh start, with its total moment held at a whole number. Where a closed shell on a slab had orbitals that polarise easily, or a narrow gap, a start with opposed moments was tried too, and a triplet if that won, if the gap was narrow or, in r²SCAN+rVV10, if one atom had filled and empty levels close together. A molecule with a small gap was tried at other total moments. Other methods began from r²SCAN+rVV10's moments, and on a slab kept an open shell's total. The lowest state is given, and that search can miss a lower one. The values in HSE06-D3(BJ), rev-vdW-DF2 and RPBE are such single points on r²SCAN+rVV10's structures, and not those methods' own minima or saddles. RPBE has no dispersion term, so can put a state that dispersion binds, as it does a large adsorbed molecule, far too high. Short launches in RPBE start each run, seed its spins, and print the charges of r²SCAN+rVV10's orbitals, which they then hold still. Their energies and forces, of which VASP can warn, aren't used. HSE06's exact exchange is on VASP's coarser grid (PRECFOCK = Fast), which by an estimate puts about 1% of such cases off by 0.02 to 0.05 eV, or over 10% of a small value.", "search": "Paths were searched with the potential PET-MAD (PET-MAD-S 1.6, learned from r²SCAN without spin), with D3(BJ) added. From 4 choices of reacting atoms it relaxed 373 poses with the bonds half made, tried to climb from 18 of them to saddles, and drove the bonds from 78 other starts, and found 68 paths, repeats included. The choices were of these sorts: over two bonded atoms; over two atoms that aren't bonded. 2 of the lowest paths were then tried in DFT. The record gives one that runs downhill from the gas if there is one, and otherwise the lowest, preferring those without side reactions. Each saddle has a negative curvature in DFT, and was followed down on both sides. A lower path, or another reaction altogether, may exist. Any barrier between the gas and the path's start wasn't searched for in DFT. Beside those counts, a second search from 26 new starts, with another learned potential, offered DFT no further path.", "zero_point_terms": "They are harmonic, from the vibrations of 11 atoms at and around the reacting bonds, with all the others held. DFT's are from central differences of 0.03 Å, which soften the turning of an X–H, so that a free H₂'s or HF's reads up to about 200i cm⁻¹. "}, "known_errors": ["This sort of step hasn't been checked against measurements. Where 17 saddles from the same search were set against experiments, mostly for small molecules on silicon and metals, r²SCAN+rVV10's energy from the gas was off by 0.38 eV on average (70% of their mean size), and too low in 16. These checks, and any counts of repeated searches, are from calculations in our DFT code, another code. The quickest 26 of 28 steps that were searched afresh in both codes had the same sort of outcome, though in one a search found only a part of the path. Their r²SCAN+rVV10 barriers and other energies differed by a mean 0.018 eV (under 2%), and by at most 0.05 eV but for two reaction energies (0.13 and 0.28 eV), whose searches probably found different products. The other 2 weren't compared.", "In a random 44 steps with a whole barrier, a harder search from another seed moved that by a mean 0.04 eV (3%), and lowered no highest saddle by over 0.05 eV, but in two it found only a barrier 0.3 or 0.5 eV (5 or 48%) higher. Of eight with a partial or stray path, it lowered one by 1.05 eV (75% of those barriers' mean). Of 11 with no barrier, it gave a saddle in one. ", "Energies are electronic ones, extrapolated to no smearing, with no zero-point, thermal or entropy terms and no spin–orbit coupling. They hold for this slab and coverage, and the slab's size wasn't varied for this case.", "A surface that earlier steps prepared may not be in its lowest form. "], "doubts": ["The alloy is modelled as ordered, with alternate cube planes of In and Ga, so that the two alternate along the face's chains.", "Some of these results are doubtful; see the notes after them."], "reacting_bonds": {"mechanism_searched": "The molecule's Br goes to In. Its H is drawn towards As, but may end elsewhere.", "site_and_mechanism": "over two bonded atoms", "bonds_to_form": ["In52–Br63"], "bonds_to_break": ["Br63–H64"], "pairs_that_the_search_drew_together": ["As37–H64"], "bonds_free_to_break_or_stay": ["In52–As37"]}, "outcome": "One saddle was found on the path. The reacting atom loses a halogen on the way, so the path doesn't end in the named product.", "values": [{"quantity": "barrier, for a later part of the step, on a path to another product", "definition": "The energy of the saddle less that of the adsorbed complex. The path itself starts 0.54 eV above the latter, and no barrier between those two was calculated.", "eV": {"r²SCAN+rVV10": 0.77, "HSE06-D3(BJ)": 0.74, "rev-vdW-DF2": 0.69, "RPBE": 0.4}, "agreement": "The slab's 3 methods with dispersion span 0.08 eV, or 10% of r²SCAN+rVV10's value.", "zero_point_term_to_add_eV": {"r²SCAN+rVV10": 0.02}}, {"quantity": "saddle's energy from the gas, for a later part of the step, on a path to another product", "definition": "The energy of the saddle less that of the reactants apart. It's negative where the saddle lies below the gas's level.", "eV": {"r²SCAN+rVV10": 0.0, "HSE06-D3(BJ)": -0.06, "rev-vdW-DF2": -0.02, "RPBE": 0.22}, "agreement": "The slab's 3 methods with dispersion span 0.06 eV.", "zero_point_term_to_add_eV": {"r²SCAN+rVV10": 0.02}}, {"quantity": "reverse barrier, for a part of the step, with further reactions", "definition": "The energy of the saddle less that of the path's end. It isn't that of the equation as written, since other bonds have changed too (in the path's end, In52–Br61 parted).", "eV": {"r²SCAN+rVV10": 1.22, "HSE06-D3(BJ)": 1.26, "rev-vdW-DF2": 1.09, "RPBE": 0.79}, "agreement": "The slab's 3 methods with dispersion span 0.17 eV, or 14% of r²SCAN+rVV10's value.", "zero_point_term_to_add_eV": {"r²SCAN+rVV10": -0.04}}, {"quantity": "adsorption energy", "definition": "The energy of the adsorbed complex less that of the reactants apart. It's negative where the gas binds, before it reacts. Only places near the reacting sites were searched.", "eV": {"r²SCAN+rVV10": -0.77, "HSE06-D3(BJ)": -0.8, "rev-vdW-DF2": -0.71, "RPBE": -0.18}, "agreement": "The slab's 3 methods with dispersion agree on the sign, and span 0.09 eV, or 12% of r²SCAN+rVV10's value. RPBE, without dispersion, has the same sign as r²SCAN+rVV10.", "zero_point_term_to_add_eV": {"r²SCAN+rVV10": 0.0}}, {"quantity": "reaction energy, with further reactions", "definition": "The energy of the path's end less that of the reactants apart. It's negative where the step releases energy. The product is the minimum in which this path ends, and may not be the lowest. It isn't that of the equation as written, since other bonds have changed too (in the path's end, In52–Br61 parted).", "eV": {"r²SCAN+rVV10": -1.22, "HSE06-D3(BJ)": -1.32, "rev-vdW-DF2": -1.12, "RPBE": -0.57}, "agreement": "The slab's 3 methods with dispersion agree on the sign, and span 0.20 eV, or 16% of r²SCAN+rVV10's value. RPBE, without dispersion, has the same sign as r²SCAN+rVV10.", "zero_point_term_to_add_eV": {"r²SCAN+rVV10": 0.05}}], "notes": ["Where two minima follow each other on the path, the saddle between them wasn't located. They can differ in conformation or in bonding."], "states": {"about": "All of these are r²SCAN+rVV10's, unless a key names another method. An atom's number is its place in the cell, and a bonded neighbour is any atom within about 1.3 times the sum of the covalent radii, which at a saddle can be a mere contact. Energies count from the surface before the step, with any arriving gas far away. An imaginary wavenumber is from DFT's curvature along a direction that the optimiser's model gave, so its size is roughly a lower limit. Stiff vibrations are the harmonic ones above 1300 cm⁻¹, of the atoms around the reacting bonds alone. A slab's gap and edges are those of the whole thin slab at its k-points, surface states and underside included, so they aren't the material's own. Those points omit Γ, so they can overstate even the slab's gap, and serve only to compare states. Where a molecule has no bound empty level, its LUMO is a state of its box. The dipole is the whole cell's, and is positive where its positive end is on top. Bader's charges are from VASP's smooth valence density, in basins that critic2 found, and in tests lay up to 0.23 e from those of our DFT code (about 6% of Si's, and 10% of H's). ", "in_order": [{"state": "the surface before the step", "is": "a minimum", "lengths_Å": {"In52–As37": 2.62}, "stiff_vibrations_per_cm": [2215], "bonded_neighbours_Å": {"As37": "Ga32 2.46, Ga43 2.46, In52 2.62, In40 2.63", "In52": "Br61 2.53, As49 2.61, As37 2.62, As60 2.73"}, "bader_charges_e": {"As37": -0.76, "In52": 0.95}, "gap_eV": {"r²SCAN+rVV10": 1.65, "HSE06-D3(BJ)": 2.01}, "band_edges_from_the_vacuum_eV": {"r²SCAN+rVV10": {"highest_filled": -5.67, "lowest_empty": -4.02}, "HSE06-D3(BJ)": {"highest_filled": -5.84, "lowest_empty": -3.83}}, "dipole_e_Å": -0.23}, {"state": "the arriving gas", "is": "a molecule of HBr", "lengths_Å": {"Br63–H64": 1.42}, "stiff_vibrations_per_cm": [2650], "bonded_neighbours_Å": {"Br63": "H64 1.42", "H64": "Br63 1.42"}, "bader_charges_e": {"Br63": -0.13, "H64": 0.13}, "homo_lumo_gap_eV": {"r²SCAN+rVV10": 6.77, "HSE06-D3(BJ)": 7.31}}, {"state": "the adsorbed complex", "is": "a minimum off the path, the lowest that was found with the gas whole, which may lie at another site", "energy_eV": -0.77, "lengths_Å": {"Br63–H64": 1.63, "Br63–Ga55": 2.61, "H64–Br61": 1.81}, "stiff_vibrations_per_cm": [2217], "bonded_neighbours_Å": {"Ga55": "As58 2.45, As49 2.46, As46 2.49, Br63 2.61", "Br61": "H64 1.81, In52 2.67", "Br63": "H64 1.63, Ga55 2.61", "H64": "Br63 1.63, Br61 1.81"}, "bader_charges_e": {"Ga55": 0.75, "Br61": -0.47, "Br63": -0.38, "H64": 0.28, "sum over the atoms from the gas": -0.1}, "gap_eV": {"r²SCAN+rVV10": 1.65, "HSE06-D3(BJ)": 2.02}, "dipole_e_Å": -0.08, "other_bonds_since_the_reactants": "Ga55–Br63 and Br61–H64 formed"}, {"state": "the path's start", "is": "a minimum", "energy_eV": -0.23, "lengths_Å": {"In52–Br63": 8.12, "Br63–H64": 1.43, "As37–H64": 7.09, "In52–As37": 2.58}, "other_bonds_since_the_reactants": "In54–Br63 and Ga55–Br61 formed, and In52–Br61 parted"}, {"state": "intermediate 1", "is": "a minimum", "energy_eV": -0.23, "lengths_Å": {"In52–Br63": 8.12, "Br63–H64": 1.43, "As37–H64": 7.21, "In52–As37": 2.58}, "other_bonds_since_the_reactants": "In54–Br63 and Ga55–Br61 formed, and In52–Br61 parted"}, {"state": "the saddle", "is": "a saddle", "energy_eV": 0.0, "lengths_Å": {"In52–Br63": 6.08, "Br63–H64": 1.45, "As37–H64": 5.48, "In52–As37": 2.59}, "angles_deg": {"H64–Br63–In52": 60, "As37–In52–Br63": 84}, "stiff_vibrations_per_cm": [2215, 2274], "bonded_neighbours_Å": {"As37": "Ga43 2.49, Ga32 2.50, In52 2.59, In40 2.63", "In52": "As49 2.54, As37 2.59, As60 2.68", "Br63": "H64 1.45", "H64": "Br63 1.45"}, "bader_charges_e": {"As37": -0.75, "In52": 0.77, "Br63": -0.21, "H64": 0.14, "sum over the atoms from the gas": -0.06}, "gap_eV": {"r²SCAN+rVV10": 1.62, "HSE06-D3(BJ)": 2.0}, "dipole_e_Å": -0.39, "other_bonds_since_the_reactants": "Ga55–Br61 formed, and In52–Br61 parted"}, {"state": "the path's end", "is": "a minimum", "energy_eV": -1.22, "lengths_Å": {"In52–Br63": 2.54, "Br63–H64": 2.99, "As37–H64": 4.59, "In52–As37": 2.65}, "stiff_vibrations_per_cm": [2176, 2209], "bonded_neighbours_Å": {"As37": "Ga32 2.47, Ga43 2.47, In40 2.60, In52 2.65", "In52": "Br63 2.54, As49 2.59, As37 2.65, As60 2.72", "Br63": "In52 2.54", "H64": "As59 1.51"}, "bader_charges_e": {"As37": -0.75, "In52": 0.96, "Br63": -0.57, "H64": -0.16, "sum over the atoms from the gas": -0.73}, "gap_eV": {"r²SCAN+rVV10": 1.62, "HSE06-D3(BJ)": 2.01}, "dipole_e_Å": -0.39, "other_bonds_since_the_reactants": "Ga55–Br61 and As59–H64 formed, and In52–Br61 parted"}]}, "structures": {"about": "Positions in Å of the reacting groups and the atoms that hold them, with the vacuum along +z. The minima and saddles are r²SCAN+rVV10's. The slab is periodic in its plane, so two bonded atoms may be printed a cell apart.", "the path's start": "Ga32 10.16 14.27 10.49; As37 9.25 13.08 12.49; In40 10.16 10.62 12.74; Ga43 6.77 13.05 12.60; As49 9.40 17.07 14.85; In52 10.12 14.70 14.31; In54 6.98 9.71 14.30; As59 9.49 9.40 14.99; As60 12.67 13.94 14.59; Br63 5.56 8.42 16.69; H64 6.74 8.69 17.46", "the saddle": "Ga32 10.16 14.27 10.49; As37 9.25 13.09 12.50; In40 10.18 10.64 12.71; Ga43 6.76 13.05 12.61; As49 9.39 17.08 14.85; In52 10.12 14.71 14.32; In54 7.02 9.76 14.26; As59 9.50 9.37 14.93; As60 12.67 13.95 14.59; Br63 7.85 10.55 18.13; H64 8.77 10.15 17.09", "the path's end": "Ga32 10.16 14.26 10.50; As37 9.28 13.18 12.54; In40 10.16 10.73 12.59; Ga43 6.81 13.09 12.60; As49 9.41 16.98 14.87; In52 9.96 14.46 14.75; In54 6.78 9.89 14.25; As59 9.30 9.14 14.58; As60 12.64 14.04 14.57; Br63 9.35 12.73 16.51; H64 9.94 9.92 15.71"}, "notes_on_the_results": {"doubts": ["The path's start lies 0.54 eV above the adsorbed complex. No path up to it was converged, so a higher saddle may lie there.", "By the path's end, In52–Br61 parted too. The search didn't ask for that, and the energies include it.", "By the path's start Br61 has already moved by over 1 Å, with Ga55–Br61 formed, and In52–Br61 parted. No saddle was located for that, and one may lie higher.", "At the saddle none of the step's own bonds is clearly forming or breaking: each is either well beyond a bond's length or little changed by the unstable mode, in which Br63 moves most. So it's either a very loose saddle or that of another motion on the way, such as a group's turning. Values that rest on it are this path's, and a better path may lie lower."]}, "run_times": ["search for the lowest product with the learned potential PET-MAD and D3(BJ), 3 runs (62 to 64 atoms): 97 to 164 s each on 16 vCPUs (AMD EPYC, Intel Xeon).", "r²SCAN+rVV10 relaxation in VASP, with the learned potential PET-MAD choosing the steps, 14 runs (60 to 64 atoms): 520 to 2,671 s each on 32 vCPUs (AMD EPYC, Intel Xeon).", "r²SCAN+rVV10 single point in VASP, after a rough start in RPBE, 18 runs (60 to 64 atoms): 995 to 4,193 s each on 32 vCPUs (AMD EPYC, Intel Xeon).", "r²SCAN+rVV10 relaxation of a molecule in VASP, with the learned potential PET-MAD choosing the steps (2 atoms): 61 s on 8 vCPUs (AMD EPYC).", "r²SCAN+rVV10 single point of a molecule in VASP, after a rough start in RPBE (2 atoms): 95 s on 8 vCPUs (AMD EPYC).", "relaxations with the learned potential PET-MAD and D3(BJ) (62 atoms): 73 s on 8 vCPUs (AMD EPYC).", "search for the step's paths with the learned potential PET-MAD and D3(BJ), 2 runs (64 atoms): 1,625 to 2,649 s each on 16 vCPUs (AMD EPYC).", "starts for a second search with the learned potential PET-MAD and D3(BJ), 2 runs (64 atoms): 97 to 174 s each on 8 vCPUs (AMD EPYC, Intel Xeon).", "searches for saddles and their ends with a learned potential, and not DFT, 2 runs (64 atoms): 13 to 26 s each on one shared H100.", "r²SCAN+rVV10 search for saddles and their ends in VASP, with the learned potential PET-MAD choosing the steps, 2 runs (64 atoms): 14,643 to 37,268 s each on 32 vCPUs (AMD EPYC).", "rev-vdW-DF2 single point of a molecule in VASP, after a rough start in RPBE (2 atoms): 32 s on 8 vCPUs (AMD EPYC).", "RPBE single point of a molecule in VASP, after a rough start in RPBE (2 atoms): 15 s on 8 vCPUs (AMD EPYC).", "HSE06-D3(BJ) single point of a molecule in VASP, after a rough start in RPBE (2 atoms): 23 s on 8 vCPUs (AMD EPYC).", "rev-vdW-DF2 single point in VASP, after a rough start in RPBE, 6 runs (62 to 64 atoms): 1,010 to 1,397 s each on 32 vCPUs (AMD EPYC, Intel Xeon).", "RPBE single point in VASP, after a rough start in RPBE, 6 runs (62 to 64 atoms): 633 to 1,184 s each on 32 vCPUs (AMD EPYC, Intel Xeon).", "HSE06-D3(BJ) single point in VASP, after a rough start in RPBE, 6 runs (62 to 64 atoms): 5,734 to 17,561 s each on 32 vCPUs (AMD EPYC, Intel Xeon).", "r²SCAN+rVV10 force constants by finite differences in VASP, 6 runs (62 to 64 atoms): 8,992 to 17,289 s each on 32 vCPUs (AMD EPYC, Intel Xeon).", "r²SCAN+rVV10 force constants by finite differences in VASP (2 atoms): 238 s on 8 vCPUs (AMD EPYC)."]}